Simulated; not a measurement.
{"formula": "LaNiGa3", "space_group": "I-4m2", "property": "orbital make-up of the electronic states", "method": {"name": "r²SCAN, with Löwdin's projections of the states", "program": "our DFT code", "known_error": "In our tests on 61 crystals, our DFT code and VASP agreed within 0.05 eV on a centre and 1 point on a share nine times in ten, but another choice of orbitals often changes a share by 10 to 60% of itself, and typically moves a centre by 0.1 eV, or by 0.3 for an early metal's d and 0.7 for a metal's p."}, "notes": ["Our DFT code projects the states on free atoms' orbitals, made orthogonal by Löwdin's method, and our own script averages over energy, so counts and shares are approximate.", "A shell's centre is the mean energy of the middle 80% of its filled states, over all its element's atoms, and its marks are the means around their 10% and 90% points. Its count includes its share of the bonds, so a formally empty shell has one too.", "Energies are from the Fermi level, and states are counted down to −12 eV, or −17 for La 5d, Ga 4s and Ga 4p. A shell may have gaps between its marks, so its centre is a mean and needn't be a level. Weight in a distant band can pull a mark far out, and the centre too.", "Densities of states are of both spins, and are converged to about 5%, except beside narrow peaks and in dips. Those at the Fermi level are averaged over about 0.1 eV, so beside a steep edge they take in its tail.", "The rest of the states lies in shells that aren't named, such as most elements' outer s, or in no orbital, as between the atoms. Most metals' empty p shells aren't projected on, so their neighbours' counts and shares take in part of that weight.", "The d shell of La is wide enough to take in part of the neighbours' states, so its weight in the filled states and at the Fermi level can be too high.", "The f shell of La is empty in the free atom, so its count is mixed in from other states, and its weight in the filled states and at the Fermi level depends much on the projection."], "values": {"filled_shells": {"La 5d": {"electrons_per_atom": 2.2, "centre_eV": -2.27, "lower_mark_eV": -7.2, "upper_mark_eV": -0.3}, "La 4f": {"electrons_per_atom": 0.2, "centre_eV": -1.62, "lower_mark_eV": -4.7, "upper_mark_eV": -0.2}, "Ni 3d": {"electrons_per_atom": 8.9, "centre_eV": -1.42, "lower_mark_eV": -2.4, "upper_mark_eV": -0.6}, "Ga 4s": {"electrons_per_atom": 1.0, "centre_eV": -6.94, "lower_mark_eV": -9.4, "upper_mark_eV": -2.9}, "Ga 4p": {"electrons_per_atom": 2.2, "centre_eV": -3.16, "lower_mark_eV": -7.9, "upper_mark_eV": -0.6}}, "states_at_the_fermi_level_per_eV_per_atom": 0.45, "mean_states_per_eV_per_atom_in_ranges_from_the_fermi_level": {"−1.5 to 0 eV": 1.05, "−0.3 to 0 eV": 0.6, "0 to 0.3 eV": 0.4, "0 to 1.5 eV": 0.31}, "shares_at_the_fermi_level_percent": {"Ga 4p": 31, "Ni 3d": 29, "La 5d": 27, "Ga 4s": 4, "La 4f": 3, "the rest": 5}, "states_at_the_fermi_level_per_eV_per_atom_of_its_element": {"La 5d": 0.62, "La 4f": 0.076, "Ni 3d": 0.67, "Ga 4s": 0.027, "Ga 4p": 0.24}}, "structure": {"cell": {"a": 4.23, "c": 10.395}, "sites": [["La", "2a", 0, 0, 0], ["Ni", "2c", 0, 0.5, 0.25], ["Ga", "2d", 0, 0.5, 0.75], ["Ga", "4e", 0, 0, 0.3766]], "relaxed_in": "r²SCAN", "starting_structure": "a calculated one from the Materials Project"}, "ground_state": {"method": "r²SCAN", "program": "our DFT code", "energy_above_hull_meV_per_atom": 71, "magnetic_order": "none"}, "notes_on_the_results": {"notes": ["Within 1.5 eV of the Fermi level the density of states, per eV and atom and averaged over about 0.1 eV, is highest (1.61) at −1.30 eV. It stays above half of that from −2.58 to −0.88 eV, which reaches beyond those 1.5 eV. Within 1.5 eV of the Fermi level it is lowest (0.20) at +1.25 eV.", "The remaining notes are on the crystal's structure and ground state.", "The crystal lies 71 meV per atom above another structure of this formula, one from OQMD in space group I4mm."]}, "run_times": {"this_property": ["Our DFT code, r²SCAN single point with density of states (5 atoms, 9×9×9 k-mesh, 17×17×17 k-mesh for the density of states): 51 s on 4 vCPUs (AMD EPYC)."]}}